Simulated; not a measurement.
{"formula": "NaLi2HgF8", "space_group": "P2/m", "property": "electric field gradients and quadrupole couplings", "method": {"name": "r²SCAN", "program": "dft", "known_error": "In our tests on 74 crystals, none a known magnet or with a U, 83 quadrupole couplings lay typically 10% from the measured ones, but small ones can be far off, and in four salts with nearly degenerate d orbitals Fe's Mössbauer splittings were mostly 1.6 to 3 times too large."}, "notes": ["The gradients are for atoms at rest. Vzz is the tensor's principal value of largest size. A coupling is the size of eQVzz/h, for the isotope's tabulated quadrupole moment Q (Stone, IAEA, INDC(NDS)-0833, 2021). A site's number counts its element's sites in the structure's order. The gradients are calculated with harder PAW data than usual, which can change the gradients at elements other than Hg by about a tenth.", "Spin–orbit coupling is left out, which can move the gradients at and beside Hg. In our tests it moved some heavy elements' by next to nothing, and Bi's in Bi₂Se₃ by over half.", "The gradients are those of the magnetic state, whose order, uneven filling of the orbitals or slight distortion can give a site a gradient or an asymmetry that the structure's symmetry forbids. Where it makes a site's atoms differ, the largest is given. An NQR line leaves out the hyperfine field of that order, which would split it.", "The remaining notes are on the crystal's structure and ground state.", "A non-collinear magnetic order, of which none was calculated, may be lower.", "The gap of a halide in r²SCAN is typically 25 to 35% too narrow, by our tests.", "r²SCAN can choose the wrong magnetic order, or give one to a crystal that really has none."], "caution": "Some of these results are doubtful; see the notes after them.", "values": {"sites": {"Na": {"Vzz_1e21_V_per_m2": -1.21, "asymmetry": 0.83, "isotope": "23Na", "quadrupole_coupling_size_MHz": 3.05, "highest_NQR_line_MHz": 1.69}, "Li": {"Vzz_1e21_V_per_m2": 0.077, "asymmetry": 0.01, "isotope": "7Li", "quadrupole_coupling_size_MHz": 0.074, "highest_NQR_line_MHz": 0.037}, "F1": {"Vzz_1e21_V_per_m2": 26.0, "asymmetry": 0.17}, "F2": {"Vzz_1e21_V_per_m2": 20.5, "asymmetry": 0.18}, "F3": {"Vzz_1e21_V_per_m2": 20.4, "asymmetry": 0.13}}}, "structure": {"cell": {"a": 4.654, "b": 6.762, "c": 4.749, "beta": 90}, "sites": [["Na", "1a", 0, 0, 0], ["Li", "2l", 0.5, 0.2632, 0.5], ["Hg", "1b", 0, 0.5, 0], ["F", "2m", 0.3361, 0, 0.626], ["F", "2n", 0.2962, 0.5, 0.6728], ["F", "4o", 0.2188, 0.2668, 0.1871]], "relaxed_in": "r²SCAN", "starting_structure": "a calculated one from the Alexandria database"}, "ground_state": {"method": "r²SCAN", "program": "dft", "energy_above_hull_meV_per_atom": 65, "magnetic_order": "antiferromagnetic"}, "notes_on_the_results": {"notes": ["Where the asymmetry is near 1, Vzz's sign and axis say little."]}, "run_times": {"this_property": ["r²SCAN single point with electric field gradients (48 atoms, 64 k-points, spin-polarised, 800 eV cutoff): 2.9 min on 16 vCPUs (Intel Xeon)."]}}